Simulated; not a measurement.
{"formula": "Ag5Zn2Al4", "space_group": "C2/m", "property": "Bader charges", "method": {"name": "r²SCAN, with Bader's analysis of the density", "program": "our DFT code", "known_error": "In our tests on over 100 crystals, our DFT code's and VASP's mean charges of an element differed by 0.01 e in the median, and by about 0.3 e at most, in perchlorates, where our DFT code's match a calculation with all the electrons."}, "notes": ["Sites are numbered by element in the order of the structure's list, and are given only where an element's atoms differ by 0.05 e or more.", "A Bader charge is not an oxidation state: in a salt it's usually smaller, and in an alloy it also counts how the atoms share the space.", "Our own script averages the atoms' charges, and gives any maximum of the density on a bond between two like atoms of a non-metal or metalloid to those atoms.", "Electrons between the atoms, as in an electride, count as an atom's unless the density has a maximum there."], "structure": {"cell": {"a": 18.57, "b": 2.998, "c": 6.551, "beta": 94.18}, "sites": [["Ag", "2a", 0, 0, 0], ["Ag", "4i", 0.3175, 0, 0.5192], ["Ag", "4i", 0.3658, 0, 0.9714], ["Zn", "4i", 0.0832, 0, 0.6768], ["Al", "4i", 0.2279, 0, 0.8251], ["Al", "4i", 0.4568, 0, 0.6662]], "relaxed_in": "r²SCAN", "starting_structure": "a calculated one from the Alexandria database"}, "values": {"mean_charges_e": {"Ag": -0.67, "Zn": -0.12, "Al": 0.9}, "charges_of_unlike_sites_e": {"Ag1": -0.73, "Ag2": -0.57, "Ag3": -0.75, "Al1": 0.99, "Al2": 0.82}, "mean_basin_volumes_Å3": {"Ag": 20.5, "Zn": 15.3, "Al": 12.2}}, "ground_state": {"method": "r²SCAN", "program": "our DFT code", "energy_above_hull_meV_per_atom": 36, "magnetic_order": "none"}, "run_times": {"this_property": ["Our DFT code, r²SCAN single point with Bader charges (11 atoms, 560 k-points): 20 s on 16 vCPUs (AMD EPYC)."]}}